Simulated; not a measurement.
{"formula": "MnNiCuAl", "space_group": "F-43m", "property": "optical response and colour of a metal", "method": {"name": "r²SCAN", "program": "dft", "known_error": "In our tests on 21 metals, its reflectance near 633 nm missed the measured one by 4 percentage points in the median, but by 19 to 28 in copper, TiN and AuAl₂, and in an earlier test by 38 in VN."}, "notes": ["The spectrum is that of independent particles, without local fields or spin–orbit coupling. The free electrons' damping isn't calculated, but taken as 0.1 eV. The transitions between bands are smeared by 0.1 eV, and their lifetimes, which would smooth peaks and dips, are left out.", "A reflectance is a flat surface's at normal incidence, and the colour is that of its mirror reflection in daylight. They and ε are means over polarisations. The film is free-standing and has that mean ε, and the sunlight is AM1.5G. The sphere is far smaller than the wavelength, and a value for a range is a mean over photon energy.", "r²SCAN puts the filled d bands of Cu too high, so any transitions from them begin too low, in a true metal by some tenths of an eV. These are the figures of the magnetic order that is given, and can change much with that order. The plasma energy and colour can be far off if the moments are false.", "The lowest plasmon is taken as the first energy at which ε₁ rises through zero with an ε₂ under 2, or under 5 if that zero is sharp. The strongest peak of energy loss can lie far higher. Over 8 eV ε₁ often grazes zero, so the plasmon can be many eV wide, and another zero could have counted. Its energy hasn't been tested against measurement.", "The remaining notes are on the crystal's structure and ground state.", "r²SCAN can give a metal moments that are too large, or that the real one lacks, and can choose the wrong order."], "values": {"unscreened_plasma_energy_of_free_electrons_eV": 6.94, "lowest_plasmon_eV": 15.69, "interband_onset_eV": null, "reflectance_percent": {"450 nm": 42, "550 nm": 45, "633 nm": 48, "650 nm": 49}, "permittivity_at_633_nm": {"ε1": -2.4, "ε2": 10}, "interband_ε2": {"0.5 eV": 20, "0.75 eV": 12, "1 eV": 15, "1.25 eV": 15, "1.5 eV": 7.5, "2 eV": 9.9, "3 eV": 10, "5 eV": 7.5}, "plasmonic_quality_−ε1/ε2_at_633_nm": 0.23, "colour_CIELAB": {"L*": 73, "a*": 1, "b*": 3, "C*": 4}, "sunlight_absorbed_by_an_opaque_piece_percent": 36, "daylight_through_a_10_nm_film_percent": 38, "absorption_of_a_small_sphere_in_water_um2_per_um3": {"400 to 700 nm": 24, "700 to 1350 nm": 6.6}, "mean_interband_ε2_from_800_to_2500_nm": 14}, "structure": {"cell": {"a": 5.831}, "sites": [["Mn", "4a", 0, 0, 0], ["Ni", "4c", 0.25, 0.25, 0.25], ["Cu", "4d", 0.75, 0.75, 0.75], ["Al", "4b", 0.5, 0.5, 0.5]], "relaxed_in": "r²SCAN", "starting_structure": "a calculated one from the Open Quantum Materials Database"}, "ground_state": {"method": "r²SCAN", "program": "dft", "energy_above_hull_meV_per_atom": 32, "magnetic_order": "ferromagnetic"}, "notes_on_the_results": {"notes": ["The mean ε₁ first rises through zero at 2.79 eV, but with an ε₂ of 9.3 that is too damped to count as a plasmon. The lowest zero that is sharp, or has little loss, is the plasmon at 15.69 eV.", "Up to 8 eV, the mean ε₂ of the transitions between bands has local peaks of 20 at 1.1 eV, 11 at 2.5 eV and 12 at 3.9 eV. It is already over 1 at 0.3 eV, the lowest energy that is looked at, so no onset is given. A clear window, in which it stays under 1 just above the plasmon, is looked for only where the plasmon lies under 5 eV.", "Between 0.5 and 5 eV, a small sphere of it in water absorbs with its most prominent peak at 3.20 eV, where its cross-section for each volume is 33 μm² per μm³ and ε is 0.43 + 8.7i. By 5 eV that cross-section has risen further, to 64. The sphere's plasmon needs ε₁ near −3.5 and a small ε₂."]}, "run_times": {"this_property": ["r²SCAN single point with independent-particle optics (4 atoms, 16×16×16 k-mesh, 58 bands, k·p interpolation between the k-points, spin-polarised): 89 s on 4 vCPUs (AMD EPYC)."]}}